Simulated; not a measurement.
{"formula": "HfNb2Pd5Pt4", "space_group": "I4/mmm", "property": "Bader charges", "method": {"name": "r²SCAN, with Bader's analysis of the density", "program": "our DFT code", "known_error": "In our tests on over 100 crystals, our DFT code's and VASP's mean charges of an element differed by 0.01 e in the median, and by about 0.3 e at most, in perchlorates, where our DFT code's match a calculation with all the electrons."}, "notes": ["Sites are numbered by element in the order of the structure's list, and are given only where an element's atoms differ by 0.05 e or more.", "A Bader charge is not an oxidation state: in a salt it's usually smaller, and in an alloy it also counts how the atoms share the space.", "Our own script averages the atoms' charges, and gives any maximum of the density on a bond between two like atoms of a non-metal or metalloid to those atoms.", "Electrons between the atoms, as in an electride, count as an atom's unless the density has a maximum there.", "The values leave out spin–orbit coupling."], "values": {"mean_charges_e": {"Hf": 1.95, "Nb": 1.59, "Pd": -0.44, "Pt": -0.74}, "charges_of_unlike_sites_e": {"Pd1": -0.42, "Pd2": -0.49, "Pd3": -0.39}, "mean_basin_volumes_Å3": {"Hf": 11.8, "Nb": 12.4, "Pd": 15.8, "Pt": 17.9}}, "structure": {"cell": {"a": 3.947, "c": 24.061}, "sites": [["Hf", "2a", 0, 0, 0], ["Nb", "4e", 0, 0, 0.3336], ["Pd", "2b", 0, 0, 0.5], ["Pd", "4d", 0, 0.5, 0.25], ["Pd", "4e", 0, 0, 0.1685], ["Pt", "8g", 0, 0.5, 0.0861]], "relaxed_in": "r²SCAN", "starting_structure": "a calculated one, made by putting other elements into a structure from the Materials Project or the Crystallography Open Database and relaxing it with the learned potential PET-OMat"}, "ground_state": {"method": "r²SCAN", "program": "our DFT code", "energy_above_hull_meV_per_atom": 27, "magnetic_order": "none"}, "run_times": {"this_property": ["Our DFT code, r²SCAN single point with Bader charges (12 atoms, 484 k-points): 48 s on 4 vCPUs (AMD EPYC)."]}}